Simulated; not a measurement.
{"formula": "ScCuZn", "space_group": "P-62m", "property": "relaxed structure and formation energy", "method": {"name": "r²SCAN", "program": "dft", "known_error": "On alloys and other crystals with few anions or none in our tests, it missed measured formation enthalpies by 0.05 eV per atom and volumes by 1.5% on average. Its competing phases and elements may have used any of our builds. Put on one zero, their energies agreed within 0.13 meV per atom in nine of ten, but about one magnetic run in fifty ended in another state."}, "notes": ["A learned potential took the relaxation's first steps, and DFT finished it. No distortion of lower symmetry was looked for, except any that an order of spins or orbitals brings, so the crystal may be unstable against one.", "The hull is built from a list of measured and predicted phases of these elements, in the same method. Most of those were relaxed by a learned potential and then loosely by DFT, which in a few left the potential's cell as it was.", "In our tests the cohesive energies of 22 transition metals missed by 0.4 eV per atom on average, and a compound carries its elements' errors in proportion.", "The states at the Fermi level are averaged over about 0.1 eV.", "A label such as Cu1 counts that element's sites, in the structure's order.", "The formation energy is relative to hcp Sc (ferromagnetic in r²SCAN, unlike the real metal; the moments lower that metal by about 40 meV per Sc atom), fcc Cu and hcp Zn."], "caution": "Some of these results are doubtful; see the notes after them.", "structure": {"cell": {"a": 6.801, "c": 3.61}, "sites": [["Sc", "3f", 0.4106, 0, 0], ["Cu", "1a", 0, 0, 0], ["Cu", "2d", "1/3", "2/3", 0.5], ["Zn", "3g", 0.7492, 0, 0.5]], "relaxed_in": "r²SCAN", "before_relaxation": {"source": "a calculated one from the Open Quantum Materials Database", "space_group": "P-62m", "cell": {"a": 6.921, "c": 3.544}, "sites": [["Sc", "3f", 0.4081, 0, 0], ["Cu", "1a", 0, 0, 0], ["Cu", "2d", "1/3", "2/3", 0.5], ["Zn", "3g", 0.7432, 0, 0.5]]}}, "values": {"formation_energy_eV_per_atom": -0.337, "energy_above_hull_meV_per_atom": 0, "cohesive_energy_eV_per_atom": 3.47, "band_gap_eV": 0.0, "states_at_fermi_level_per_eV_per_atom": 0.64, "unenhanced_sommerfeld_coefficient_mJ_per_K2_per_mol_of_atoms": 1.5, "density_g_per_cm3": 5.99, "volume_Å3_per_atom": 16.06, "magnetic_order": "none", "dimensions_of_bonding": 3, "is_polar": false, "nearest_neighbours_Å": {"Cu–Zn": 2.48, "Sc–Cu": 2.74}, "neighbours": {"Sc": "5 Cu (4 at 2.74 and 1 at 2.79 Å), 6 Zn (2 at 2.93 and 4 at 3.03 Å) and 6 Sc (4 at 3.56 and 2 at 3.61 Å)", "Cu1": "6 Zn at 2.48 Å and 3 Sc at 2.79 Å", "Cu2": "3 Zn at 2.59 Å and 6 Sc at 2.74 Å", "Zn": "4 Cu (2 at 2.48 and 2 at 2.59 Å), 6 Sc (2 at 2.93 and 4 at 3.03 Å) and 2 Zn at 2.95 Å"}, "shortest_distances_of_other_pairs_Å": {"Cu–Cu": 3.61}, "lowest_mixture_of_other_formulas": [{"formula": "Sc2Cu3Zn", "space_group": "P6_3/mmc", "share_of_atoms": 0.667, "formation_energy_eV_per_atom": -0.286, "structure_is_from": "Alexandria"}, {"formula": "ScZn2", "space_group": "P6/mmm", "share_of_atoms": 0.333, "formation_energy_eV_per_atom": -0.407, "structure_is_by_analogy": true}], "energy_above_that_mixture_meV_per_atom": -11}, "notes_on_the_results": {"notes": ["Learned potentials relaxed some other structures of this formula and put them higher, and DFT didn't calculate them, so one may still be lower. The nearest is in space group Amm2, and is estimated to lie about 10 meV per atom higher.", "The relaxed crystal is itself among the listed phases, one from OQMD.", "No lower state came from starting with parallel or opposed spins."]}, "run_times": {"relaxation_and_ground_state": ["The learned potential PET-MAD, first guess at the structure, which DFT may not use (9 atoms): 14 s on 4 vCPUs (AMD EPYC).", "r²SCAN single point, 9 runs: from 14 s (9 atoms, 250 k-points, light settings) to 53 s (18 atoms, 5×5×5 k-mesh, spin-polarised, light settings) on 4 vCPUs (Intel Xeon), summing to 4.4 min.", "r²SCAN single point, 3 runs (18 atoms, 180 k-points, spin-polarised, light settings): 15 to 54 s each on 16 vCPUs, summing to 2.0 min.", "r²SCAN relaxation (9 atoms, 396 k-points, 5 steps): 44 s on 4 vCPUs (Intel Xeon).", "r²SCAN relaxation (9 atoms, 686 k-points, 7 steps): 9 s on 16 vCPUs (AMD EPYC).", "r²SCAN single point with band energies (9 atoms, 396 k-points, bands at 148 k-points): 15 s on 16 vCPUs (Intel Xeon).", "Together these used 59 vCPU-minutes."]}}